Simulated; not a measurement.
{"formula": "GaAl2P3", "space_group": "Cc", "property": "point defect", "of": {"defect": "P on Al's site", "site": ["Al", "4a", 0.4996, 0.0834, 0.5]}, "method": {"name": "HSE06 supercell at one k-point, with the atoms held where r²SCAN left them after a search in PBEsol, and corrected for its size", "program": "VASP 6.6.1, with our DFT code for the band gap and the permittivities, and pydefect 0.10.1 for the correction", "known_error": "This sort of defect wasn't checked systematically, but donors' levels deeper than 0.1 eV were 0.3 eV from measured ones on average, and anion vacancies' 0.5 eV."}, "notes": ["Only the nearest neighbours are listed, so longer bonds may be left out.", "The remaining notes are on the crystal's structure and ground state.", "The gap in r²SCAN is typically 20 to 30% too narrow, by our tests."], "caution": "Some of these results are doubtful; see the notes after them.", "structure": {"cell": {"a": 6.702, "b": 11.606, "c": 6.701, "beta": 109.48}, "sites": [["Ga", "4a", 0, 0.083, 0], ["Al", "4a", 0.0002, 0.2499, 0.5001], ["Al", "4a", 0.4996, 0.0834, 0.5], ["P", "4a", 0.3749, 0.4168, 0.1252], ["P", "4a", 0.3752, 0.2503, 0.6251], ["P", "4a", 0.3749, 0.0834, 0.125]], "relaxed_in": "r²SCAN", "starting_structure": "a calculated one from the Alexandria database"}, "values": {"host_band_gap_eV": 2.29, "stable_charges": [2, 1, 0], "transition_levels": [{"charges": "+2/+1", "above_valence_band_eV": 1.35, "below_conduction_band_eV": 0.94}, {"charges": "+1/0", "above_valence_band_eV": 1.42, "below_conduction_band_eV": 0.87}]}, "ground_state": {"method": "r²SCAN", "program": "our DFT code", "energy_above_hull_meV_per_atom": 3, "magnetic_order": "none"}, "notes_on_the_results": {"notes": ["Charges from +2 to −2 were calculated, in a supercell of 48 atoms whose images lie 10.2 Å apart. There, at one mean-value k-point, away from Γ, VASP relaxed 22 defect structures with PBEsol, and then, with r²SCAN, the best at each charge that the defect held. A relaxation stops, often at its first step in the second functional, once it is predicted to gain under 4 meV more in the first or 8 meV in the second, and that gain is counted. One that runs out of steps may have up to 50 meV left. The size correction (after Kumagai and Oba) uses a static permittivity of 10.1. Of two sites it is on the one that is lowest at a charge of +2, by 0.01 eV in PBEsol. Its other charges were started only there, and on another site its levels may differ.", "VASP then ran HSE06 on five of the defect's structures and on the perfect cell, with the atoms held. Those are the states that were stable in r²SCAN or might become so, and the hybrid hasn't tested any other charge. The valence-band top is the perfect cell's highest level, moved by r²SCAN's step from its k-point to the true top, and the gap of 2.3 eV is HSE06's by our DFT code.", "As the Fermi level rises through the gap, the defect's charge goes from +2 to +1, then 0. (+2/+1) lies 1.35 eV above the valence-band top and 0.94 eV below the conduction-band bottom. (+1/0) lies 1.42 eV above the valence-band top and 0.87 eV below the conduction-band bottom. No negative state was found to be stable in the gap (though the crossing (0/−1) lies only 0.01 eV inside the conduction band).", "Counting from the valence-band top, the study from r²SCAN's energies, in the same gap, has (+2/+1) at 1.26 eV; (+1/0) at 1.51 eV; (0/−1) at 2.19 eV.", "At a charge of +2, it has 4 P at 2.25 Å, where Al had 4 P at 2.37 Å. At a charge of +1, with one unpaired electron and 64% of the atoms' spin on three P, it has 4 P at 2.31 to 2.41 Å, where Al had 4 P at 2.37 Å. At a charge of 0, it has 3 P at 2.23 Å, where Al had 4 P at 2.37 Å (of which 1 P is now 3.45 Å away), and lies 1.2 Å off the site.", "The charge +1 is stable by only 0.03 eV, which is within this method's error, so it may not be stable at all."]}, "run_times": {"this_property": ["Our DFT code, r²SCAN single point (12 atoms, 36 k-points): 8 s on 4 vCPUs (AMD EPYC).", "Our DFT code, HSE06 single point with band energies (12 atoms, 36 k-points, bands at 2 k-points): 63 s on 16 vCPUs (AMD EPYC).", "Our DFT code, r²SCAN single point with band energies (12 atoms, 84 k-points, bands at 4 k-points): 11 s on 4 vCPUs (AMD EPYC).", "Our DFT code, r²SCAN DFPT Γ-point phonons, permittivity and Born charges with their ground state (12 atoms, 4×4×4 k-mesh, 6×6×6 k-mesh for the density and further k-points of its own for the field's response): 83 s on 16 vCPUs (AMD EPYC).", "pydefect, finite-size charge corrections, 26 runs: 1 to 3 s each on 4 vCPUs, summing to 55 s.", "Its runs, timed or not, include those on the perfect crystal, and the semilocal search for the defect's structures."]}}